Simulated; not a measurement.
{"formula": "BiZnFeO5", "space_group": "P2_1/c", "property": "refractive index and optical absorption", "method": {"name": "r²SCAN+U by independent particles, moved to HSE06's gap, without excitons, local fields, phonons or spin–orbit coupling", "program": "dft", "known_error": "We have no test on magnets, and in our tests on 54 other crystals with direct gaps over 1.2 eV, it missed the refractive index measured below the gap by 3% on average."}, "notes": ["The onsets share the error of HSE06's gap. In our tests on 44 magnetic insulators of 3d metals, HSE06 missed the measured gap, mostly an edge of absorption, by 0.7 eV on average, and was usually too wide.", "The remaining notes are on the crystal's structure and ground state.", "In our tests on oxides, the gap in r²SCAN with a U missed measured ones by 0.5 eV on average, and was about as often too wide as too narrow.", "r²SCAN+U can choose the wrong magnetic order, or give one to a crystal that really has none."], "caution": "Some of these results are doubtful; see the notes after them.", "values": {"refractive_index_at_long_wavelengths": 2.18, "electronic_permittivity": 4.74, "refractive_index_at_589_nm": 2.41, "refractive_index_at_589_nm_by_polarisation": {"nearly perpendicular to the bc plane": 2.3, "at 7° from c": 2.4, "along b": 2.52}, "birefringence_at_long_wavelengths": 0.191, "birefringence_at_589_nm": 0.212, "abbe_number": null, "onset_of_direct_absorption_at_1_per_μm_eV": 1.93, "onset_above_band_gap_eV": 0.33, "onset_of_direct_absorption_at_10_per_μm_eV": 3.01, "direct_absorption_at_589_nm_per_μm": 2.0, "efficiency_of_an_ideal_solar_cell_0.5_μm_thick_by_direct_absorption_percent": 19.4}, "structure": {"cell": {"a": 5.119, "b": 10.457, "c": 8.46, "beta": 102.77}, "sites": [["Bi", "4e", 0.0403, 0.0971, 0.1582], ["Zn", "4e", 0.4836, 0.1324, 0.8537], ["Fe", "4e", 0.1007, 0.6173, 0.9236], ["O", "4e", 0.1148, 0.5543, 0.1379], ["O", "4e", 0.2067, 0.2212, 0.6956], ["O", "4e", 0.2212, 0.0504, 0.9624], ["O", "4e", 0.2678, 0.7174, 0.4707], ["O", "4e", 0.3092, 0.5427, 0.782]], "relaxed_in": "r²SCAN+U (U = 2.5 eV on Fe)", "starting_structure": "a calculated one from the Materials Project"}, "ground_state": {"method": "r²SCAN+U", "program": "dft", "energy_above_hull_meV_per_atom": 97, "magnetic_order": "antiferromagnetic"}, "notes_on_the_results": {"notes": ["Every transition is moved up by 0.95 eV, which makes the least direct gap 1.76 eV, as in HSE06. The band gap in HSE06 is 1.60 eV, and without phonons nothing is absorbed between the two.", "The transition across r²SCAN+U's least direct gap, at Γ, is forbidden or nearly so: its Kane energy 2|p|²/m is under 0.01 eV. No transition at that point up to 3.0 eV higher has a mean Kane energy of 1 eV.", "Some polarisation reaches 1 per μm at 1.91 eV, and at 2.21 eV all of them do, a spread of 0.30 eV. The first polarisation lies along b and the last at 24° from a, 90° apart.", "Up to 9 eV, the mean ε₂, smoothed by 0.1 eV, has peaks of 3.2 at 3.8 eV and 3.5 at 5.2 eV.", "Light of 589 nm lies above the direct gap, so the index there is the real part of a complex one, which we haven't tested and which can change fast with the wavelength. The mean index rises by 0.1235 from 656 to 486 nm, for an Abbe number of 11.4, which doesn't count, since the crystal absorbs at or near those wavelengths.", "Sunlight (AM1.5G) offers 25.5 mA/cm² above the band gap of 1.60 eV, of which a film 500 nm thick on a mirror, with no reflection at its front, absorbs 16.4 by direct transitions. With only the radiative loss of a perfect absorber with that gap, a film's efficiency would be 19.4%. That is as uncertain as the absorption near the edge.", "The shift exceeds the gap that it corrects, so the strength of the absorption near the edge is uncertain. Where that absorption is strong, the index is uncertain too, even at long wavelengths. In a magnet one shift for all transitions is crude, and those within an ion's own shell, which colour many such crystals, are missing. If p, d or f levels of Bi form a band edge, spin–orbit coupling mixes them, which can brighten a weak or forbidden transition, though not one that parity forbids, and can shrink the spread between polarisations.", "The remaining notes are on the crystal's structure and ground state.", "The ground state's band edges weren't searched for again with spin–orbit coupling, so its gap with that may be too wide."]}, "run_times": {"this_property": ["HSE06 single point with band energies (32 atoms, 20 k-points, bands at 7 k-points, spin-polarised): 2.6 min on 16 vCPUs (Intel Xeon).", "r²SCAN+U single point with independent-particle optics (32 atoms, 108 k-points, 261 bands, k·p interpolation between the k-points, spin-polarised): 2.6 min on 16 vCPUs (AMD EPYC).", "r²SCAN+U single point with independent-particle optics (32 atoms, 108 k-points, 1 k-point for the optics, 61 empty bands, spin-polarised): 89 s on 16 vCPUs (AMD EPYC).", "Together these used 1.8 vCPU-hours."]}}